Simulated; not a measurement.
{"formula": "Li2Ca2Ta3O10", "space_group": "I4/mmm", "property": "plasma frequency and Fermi velocity", "method": {"name": "r²SCAN", "program": "The DFT code and BoltzTraP2 26.3.1", "known_error": "In our tests on 28 metals, its plasma frequencies missed the measured ones by 13% in the median and were mostly too high, most of all in the magnets Fe and FeSn, at 1.7 and 2.6 times the measured."}, "notes": ["BoltzTraP2 interpolated the bands from 273 irreducible k-points. The sums over the Fermi surface are at 300 K, without spin–orbit coupling. The plasma frequency is Drude's, unscreened. All electrons are taken to have one mean free path λ, which isn't calculated. Correlations that make electrons heavier are left out."], "caution": "Some of these results are doubtful; see the notes after them.", "structure": {"cell": {"a": 3.951, "c": 26.145}, "sites": [["Li", "4d", 0, 0.5, 0.25], ["Ca", "4e", 0, 0, 0.4152], ["Ta", "2a", 0, 0, 0], ["Ta", "4e", 0, 0, 0.1555], ["O", "4c", 0, 0.5, 0], ["O", "4e", 0, 0, 0.075], ["O", "4e", 0, 0, 0.2272], ["O", "8g", 0, 0.5, 0.1447]], "relaxed_in": "r²SCAN", "starting_structure": "a calculated one from the Materials Project"}, "values": {"plasma_frequency_eV": 2.53, "rms_fermi_velocity_1e5_m_per_s": 4.33, "resistivity_times_mean_free_path_1e-16_ohm_m2": 42.9, "lowest_plasma_frequency_eV": 0.19, "highest_plasma_frequency_eV": 3.09, "resistivity_times_mean_free_path_along_best_axis_1e-16_ohm_m2": 29.0, "resistivity_times_mean_free_path_along_worst_axis_1e-16_ohm_m2": null}, "ground_state": {"method": "r²SCAN", "program": "dft", "energy_above_hull_meV_per_atom": 58, "magnetic_order": "none"}, "notes_on_the_results": {"notes": ["The plasma frequency is 3.09 eV in the ab plane and 0.19 along c, with a root mean square of 2.53. On their own k-mesh, these sums have 0.16 states per eV and atom at the Fermi level.", "The resistivity times λ is 29.0 × 10⁻¹⁶ Ω m² in the ab plane and 1100 along c, with a harmonic mean of 42.9. A product of over 999 isn't given as a value, since it is only rough, and the k-mesh's noise can make it far too low.", "A plasma frequency under 0.2 eV may be mostly the k-mesh's noise.", "The remaining notes are on the crystal's structure and ground state.", "Spin–orbit coupling takes the ground state's density of states at the Fermi level from 0.15 to 0.12 per eV per atom."]}, "run_times": {"this_property": ["r²SCAN single point with band energies, 5 runs (17 atoms, 200 k-points): from 8 s (bands at 51 k-points) to 20 s (bands at 320 k-points) on 16 vCPUs (AMD EPYC), summing to 71 s.", "BoltzTraP2, band interpolation and Boltzmann transport, 3 runs (17 atoms, 5 bands): from 2 s (51 irreducible k-points) to 3 s (273 irreducible k-points) on 4 vCPUs (AMD EPYC), summing to 7 s.", "Together these used 19 vCPU-minutes."]}}